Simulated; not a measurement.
{"formula": "Ni3Cu7", "space_group": "C2/m", "property": "relaxed structure and formation energy", "method": {"name": "r²SCAN", "program": "dft", "known_error": "On alloys and other crystals with few anions or none in our tests, it missed measured formation enthalpies by 0.05 eV per atom and volumes by 1.5% on average. Its competing phases and elements may have used any of our builds. Put on one zero, their energies agreed within 0.13 meV per atom in nine of ten, but about one magnetic run in fifty ended in another state."}, "notes": ["A learned potential took the relaxation's first steps, and DFT finished it. No distortion of lower symmetry was looked for, except any that an order of spins or orbitals brings, so the crystal may be unstable against one.", "The hull is built from a list of measured and predicted phases of these elements, in the same method. Most of those were relaxed by a learned potential and then loosely by DFT, which in a few left the potential's cell as it was.", "In our tests the cohesive energies of 22 transition metals missed by 0.4 eV per atom on average, and a compound carries its elements' errors in proportion.", "The states at the Fermi level are averaged over about 0.1 eV.", "A label such as Ni1 counts that element's sites, in the structure's order.", "The formation energy is relative to ferromagnetic fcc Ni and fcc Cu.", "Our list of phases has no other structure of this formula, so none was compared."], "structure": {"cell": {"a": 12.74, "b": 3.556, "c": 4.996, "beta": 102}, "sites": [["Ni", "2a", 0, 0, 0], ["Ni", "4i", 0.2008, 0, 0.5984], ["Cu", "2c", 0, 0, 0.5], ["Cu", "4i", 0.1998, 0, 0.1007], ["Cu", "4i", 0.3992, 0, 0.699], ["Cu", "4i", 0.4, 0, 0.1997]], "relaxed_in": "r²SCAN", "before_relaxation": {"source": "a calculated one from the Alexandria database", "space_group": "C2/m", "cell": {"a": 12.915, "b": 3.603, "c": 5.054, "beta": 101.67}, "sites": [["Ni", "2a", 0, 0, 0], ["Ni", "4i", 0.2008, 0, 0.5981], ["Cu", "2c", 0, 0, 0.5], ["Cu", "4i", 0.1999, 0, 0.1007], ["Cu", "4i", 0.3992, 0, 0.6992], ["Cu", "4i", 0.4, 0, 0.1998]]}}, "values": {"formation_energy_eV_per_atom": 0.038, "energy_above_hull_meV_per_atom": 38, "cohesive_energy_eV_per_atom": 4.08, "band_gap_eV": 0.0, "states_at_fermi_level_per_eV_per_atom": 0.51, "unenhanced_sommerfeld_coefficient_mJ_per_K2_per_mol_of_atoms": 1.21, "density_g_per_cm3": 9.31, "volume_Å3_per_atom": 11.07, "magnetic_order": "none", "dimensions_of_bonding": 3, "is_polar": false, "nearest_neighbours_Å": {"Ni–Cu": 2.47, "Cu–Cu": 2.5}, "neighbours": {"Ni1": "12 Cu (2 at 2.49, 6 at 2.50 and 4 at 2.51 Å) [cuboctahedron]", "Ni2": "10 Cu at 2.47 to 2.52 Å and 2 Ni at 2.49 Å [cuboctahedron]", "Cu1": "4 Ni at 2.50 Å and 8 Cu (4 at 2.50 and 4 at 2.52 Å) [cuboctahedron]", "Cu2": "5 Ni at 2.48 to 2.51 Å and 7 Cu (3 at 2.50, 2 at 2.51 and 2 at 2.52 Å) [cuboctahedron]", "Cu3": "5 Ni (1 at 2.47, 2 at 2.49 and 2 at 2.50 Å) and 7 Cu (3 at 2.50, 2 at 2.51 and 2 at 2.52 Å) [cuboctahedron]", "Cu4": "8 Cu at 2.50 Å and 4 Ni (2 at 2.51 and 2 at 2.52 Å) [cuboctahedron]"}, "lowest_mixture_of_other_formulas": [{"formula": "Cu", "share_of_atoms": 0.7}, {"formula": "Ni", "share_of_atoms": 0.3}], "energy_above_that_mixture_meV_per_atom": 38}, "notes_on_the_results": {"notes": ["The relaxed crystal is itself among the listed phases, one from Alexandria.", "No lower state came from starting with parallel or opposed spins."]}, "run_times": {"relaxation_and_ground_state": ["The learned potential PET-OMat, first guess at the structure, which DFT may not use (10 atoms): 9 s on 4 vCPUs (AMD EPYC).", "r²SCAN single point, 10 runs (10 atoms): from 10 s (336 k-points, light settings) to 93 s (864 k-points) on 4 vCPUs, summing to 5.8 min.", "r²SCAN single point, 5 runs (spin-polarised, light settings): from 13 s (10 atoms, 315 k-points) to 42 s (20 atoms, 192 k-points) on 16 vCPUs (AMD EPYC), summing to 2.3 min.", "r²SCAN relaxation, 2 runs (10 atoms): 25 s (360 k-points, 7 steps) and 40 s (864 k-points, 5 steps) on 4 vCPUs (AMD EPYC 9R45).", "r²SCAN single point with band energies (10 atoms, 392 k-points, bands at 514 k-points): 82 s on 4 vCPUs (Intel Xeon Platinum 8259CL).", "Together these used 71 vCPU-minutes."]}}